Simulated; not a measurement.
{"formula": "AgNi2IrO6", "space_group": "R3", "property": "band gap", "method": {"name": "HSE06, without phonons or spin–orbit coupling", "program": "dft", "known_error": "In our tests HSE06 and r²SCAN disagreed on which magnets are half-metals, as on Co₂MnSi and Co₂FeSi, and we have no test of one spin's gap against measurement."}, "notes": ["HSE06 exaggerates a metal's splitting of the spins, and can make a half-metal of one that really has no such gap, or no moments.", "The calculation keeps the crystal's symmetry, so it could miss a gap that needs orbitals or charges to order, or atoms to pair.", "Spin–orbit coupling, which is left out, can open a gap in a partly filled 4d or 5d shell.", "An atomic sphere holds only a third to three quarters of a 4d or 5d ion's spin.", "The remaining notes are on the crystal's structure and ground state.", "The magnetic orders were compared without spin–orbit coupling, which is strong on Ir, and can change which is lowest.", "r²SCAN+U can choose the wrong magnetic order, or give one to a crystal that really has none."], "caution": "The crystal's structure or ground state is in some doubt; see the notes after the results.", "structure": {"cell": {"a": 5.175, "c": 14.033}, "sites": [["Ag", "3a", 0, 0, 0], ["Ni", "3a", 0, 0, 0.2043], ["Ni", "3a", 0, 0, 0.7136], ["Ir", "3a", 0, 0, 0.5136], ["O", "9b", 0.0112, 0.3344, 0.1158], ["O", "9b", 0.0671, 0.7008, 0.2714]], "relaxed_in": "r²SCAN+U (U = 2.4 eV on Ni)", "starting_structure": "a calculated one from the Alexandria database"}, "values": {"band_gap_eV": 0.0, "gap_of_one_spin_eV": 0.72, "sizes_of_the_largest_moments_within_atomic_spheres_μB": {"Ni": 1.67, "Ir": 0.95, "Ag": 0.2, "O": 0.12}}, "ground_state": {"method": "r²SCAN+U", "program": "dft", "energy_above_hull_meV_per_atom": 86, "band_gap_eV": 0.0, "band_gap_with_spin_orbit_eV": 0.0, "magnetic_order": "ferrimagnetic", "kind_of_order_is_decided_in_this_method": false}, "notes_on_the_results": {"notes": ["It is a half-metal in HSE06: the majority spin has a gap of 0.72 eV, with the Fermi level about 0.3 eV above the gap's lower edge.", "In r²SCAN+U it isn't a half-metal.", "The remaining notes are on the crystal's structure and ground state.", "The magnetic order is undecided, since the lowest states are too close to rank with confidence.", "The crystal comes out as a metal with its U, which suits insulators: a U favours moments, and an order of charges or orbitals that would open a gap can be missed.", "Spin–orbit coupling takes the ground state's density of states at the Fermi level from 0.34 to 0.42 per eV per atom."]}, "run_times": {"this_property": ["HSE06 single point with band energies, 2 runs (10 atoms, 196 k-points, bands at 9 k-points, spin-polarised): 6.1 to 6.6 min each on 16 vCPUs.", "PBEsol+U single point, 4 runs (10 atoms, 25 k-points, spin-polarised): 6 to 10 s each on 4 vCPUs (AMD EPYC), summing to 31 s.", "PBEsol+U search for the lowest filling of the orbitals (10 atoms, 25 k-points, spin-polarised, light settings): 12 s on 4 vCPUs (AMD EPYC).", "Together these used 3.4 vCPU-hours."]}}